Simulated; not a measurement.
{"formula": "Mn2AgAu8", "space_group": "C2/m", "property": "relaxed structure and formation energy", "method": {"name": "r²SCAN", "program": "dft", "known_error": "On magnetic metals in our tests, it missed measured formation enthalpies by 0.08 eV per atom and volumes by 2% on average. Its competing phases and elements may have used any of our builds. Put on one zero, their energies agreed within 0.13 meV per atom in nine of ten, but about one magnetic run in fifty ended in another state."}, "notes": ["A learned potential took the relaxation's first steps, and DFT finished it. No distortion of lower symmetry was looked for, except any that an order of spins or orbitals brings, so the crystal may be unstable against one.", "The values with spin–orbit coupling rest on a further run, with no atom moved and the spins started along c. All the others leave it out.", "The hull is built from a list of measured and predicted phases of these elements, in the same method. Most of those were relaxed by a learned potential and then loosely by DFT, which in a few left the potential's cell as it was.", "In our tests the cohesive energies of 22 transition metals missed by 0.4 eV per atom on average, and a compound carries its elements' errors in proportion.", "The states at the Fermi level are averaged over about 0.1 eV.", "A label such as Au1 counts that element's sites, in the structure's order.", "The formation energy is relative to antiferromagnetic δ-Mn (lower in r²SCAN than its usual form), fcc Ag and fcc Au.", "Our list of phases has no other structure of this formula, so none was compared.", "r²SCAN can give a metal moments that are too large, or that the real one lacks, and can choose the wrong order."], "structure": {"cell": {"a": 14.701, "b": 4.071, "c": 6.562, "beta": 106.36}, "sites": [["Mn", "4i", 0.2753, 0, 0.3541], ["Ag", "2a", 0, 0, 0], ["Au", "4i", 0.099, 0, 0.4603], ["Au", "4i", 0.1818, 0, 0.9133], ["Au", "4i", 0.3573, 0, 0.8], ["Au", "4i", 0.4544, 0, 0.2718]], "relaxed_in": "r²SCAN", "before_relaxation": {"source": "a calculated one from the Alexandria database", "space_group": "C2/m", "cell": {"a": 14.631, "b": 4.169, "c": 6.655, "beta": 108.15}, "sites": [["Mn", "4i", 0.2761, 0, 0.3527], ["Ag", "2a", 0, 0, 0], ["Au", "4i", 0.1005, 0, 0.4603], ["Au", "4i", 0.1815, 0, 0.9134], ["Au", "4i", 0.355, 0, 0.7966], ["Au", "4i", 0.4551, 0, 0.2718]]}}, "values": {"formation_energy_eV_per_atom": -0.171, "energy_above_hull_meV_per_atom": 20, "cohesive_energy_eV_per_atom": 3.51, "band_gap_eV": 0.0, "states_at_fermi_level_per_eV_per_atom": 0.32, "unenhanced_sommerfeld_coefficient_mJ_per_K2_per_mol_of_atoms": 0.75, "density_g_per_cm3": 15.8, "volume_Å3_per_atom": 17.13, "magnetic_order": "antiferromagnetic", "kind_of_order_is_decided_in_this_method": true, "net_moment_μB_per_formula_unit": 0.0, "formation_energy_with_spin_orbit_eV_per_atom": -0.176, "band_gap_with_spin_orbit_eV": 0.0, "states_at_fermi_level_with_spin_orbit_per_eV_per_atom": 0.32, "dimensions_of_bonding": 3, "is_polar": false, "nearest_neighbours_Å": {"Mn–Au": 2.79, "Ag–Au": 2.88}, "neighbours": {"Mn": "10 Au at 2.79 to 2.87 Å and 2 Mn at 3.03 Å [cuboctahedron]", "Ag": "12 Au at 2.88 to 2.96 Å [cuboctahedron]", "Au1": "3 Mn (2 at 2.79 and 1 at 2.87 Å), 8 Au at 2.84 to 3.10 Å and 1 Ag at 2.96 Å [cuboctahedron]", "Au2": "3 Mn (1 at 2.83 and 2 at 2.87 Å), 8 Au at 2.86 to 2.94 Å and 1 Ag at 2.88 Å [cuboctahedron]", "Au3": "3 Mn (2 at 2.80 and 1 at 2.83 Å), 7 Au at 2.84 to 3.02 Å and 2 Ag at 2.95 Å [cuboctahedron]", "Au4": "1 Mn at 2.83 Å, 9 Au at 2.87 to 3.02 Å and 2 Ag at 2.91 Å [cuboctahedron]"}, "lowest_mixture_of_other_formulas": [{"formula": "MnAu4", "space_group": "I4/m", "share_of_atoms": 0.682, "formation_energy_eV_per_atom": -0.199, "structure_is_from": "the Materials Project"}, {"formula": "AgAu", "space_group": "P4/mmm", "share_of_atoms": 0.182, "formation_energy_eV_per_atom": -0.079, "structure_is_by_analogy": true}, {"formula": "MnAu2", "space_group": "I4/mmm", "share_of_atoms": 0.136, "formation_energy_eV_per_atom": -0.299, "structure_is_from": "the Materials Project"}], "energy_above_that_mixture_meV_per_atom": 20}, "run_times": {"relaxation_and_ground_state": ["The learned potential PET-OMat, first guess at the structure, which DFT may not use (11 atoms): 11 s on 4 vCPUs (AMD EPYC).", "r²SCAN single point (11 atoms, 60 k-points, spin-polarised): 19 s on 4 vCPUs (AMD EPYC).", "r²SCAN single point, 18 runs (spin-polarised): from 11 s (11 atoms, 192 k-points, light settings) to 74 s (22 atoms, 288 k-points) on 16 vCPUs (AMD EPYC), summing to 7.5 min.", "r²SCAN relaxation, 5 runs (spin-polarised): from 25 s (11 atoms, 225 k-points, 6 steps) to 99 s (22 atoms, 288 k-points, 4 steps) on 16 vCPUs (AMD EPYC), summing to 4.8 min.", "r²SCAN single point with band energies (22 atoms, 288 k-points, bands at 183 k-points, spin-polarised): 2.3 min on 16 vCPUs (AMD EPYC).", "r²SCAN single point with density of states (22 atoms, 54 k-points, 432-point k-mesh for the density of states, spin-polarised): 56 s on 16 vCPUs (AMD EPYC).", "r²SCAN+SOC single point with density of states (22 atoms, 54 k-points, 432-point k-mesh for the density of states): 3.6 min on 16 vCPUs (AMD EPYC).", "Together these used 5.1 vCPU-hours."]}}